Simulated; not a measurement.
{"formula": "C8H8O2Se", "space_group": "P-1", "property": "Bader charges", "method": {"name": "r²SCAN+rVV10, with Bader's analysis of the density", "program": "our DFT code", "known_error": "In our tests on over 100 crystals, our DFT code's and VASP's mean charges of an element differed by 0.01 e in the median, and by about 0.3 e at most, in perchlorates, where our DFT code's match a calculation with all the electrons."}, "notes": ["Sites are numbered by element in the order of the structure's list, and are given only where an element's atoms differ by 0.05 e or more.", "A Bader charge is not an oxidation state: in a salt it's usually smaller, and in an alloy it also counts how the atoms share the space.", "Our own script averages the atoms' charges, and gives any maximum of the density on a bond between two like atoms of a non-metal or metalloid to those atoms.", "The remaining notes are on the crystal's structure and ground state.", "In a crystal of molecules, the gap in r²SCAN+rVV10 was typically 35 to 45% narrower than by G₀W₀ in our tests."], "values": {"mean_charges_e": {"C": 0.14, "H": 0.04, "O": -1.12, "Se": 0.81}, "charges_of_unlike_sites_e": {"C1": -0.34, "C2": 0.04, "C3": 0.64, "C4": 0.03, "C5": 0.64, "C6": 0.05, "C7": 0.65, "C8": 0.03, "C9": 0.04, "C10": 0.01, "C11": 0.02, "C12": -0.34, "C13": 0.04, "C14": 0.03, "C15": 0.03, "C16": 0.64, "H1": 0.12, "H2": 0.03, "H3": 0.02, "H4": 0.03, "H5": 0.02, "H6": 0.1, "H7": 0.03, "H8": 0.09, "H9": 0.02, "H10": 0.01, "H11": 0.02, "H12": 0.01, "H13": 0.02, "H14": 0.03, "H15": 0.01, "H16": 0.11}, "mean_basin_volumes_Å3": {"C": 9.2, "H": 6.4, "O": 15.5, "Se": 25.3}}, "structure": {"cell": {"a": 7.677, "b": 7.969, "c": 12.62, "alpha": 75.32, "beta": 77.32, "gamma": 89.47}, "sites": [["C", "2i", 0.01, 0.3018, 0.448], ["C", "2i", 0.0291, 0.4122, 0.3405], ["C", "2i", 0.1171, 0.8946, 0.3852], ["C", "2i", 0.1319, 0.5639, 0.7106], ["C", "2i", 0.1242, 0.8852, 0.1088], ["C", "2i", 0.1458, 0.7893, 0.4841], ["C", "2i", 0.2023, 0.4791, 0.2956], ["C", "2i", 0.1996, 0.2047, 0.1066], ["C", "2i", 0.2056, 0.0484, 0.06], ["C", "2i", 0.222, 0.3719, 0.0108], ["C", "2i", 0.2644, 0.722, 0.6574], ["C", "2i", 0.2993, 0.0655, 0.9496], ["C", "2i", 0.3129, 0.7651, 0.5284], ["C", "2i", 0.3874, 0.2155, 0.8745], ["C", "2i", 0.3886, 0.3759, 0.9165], ["C", "2i", 0.457, 0.1908, 0.7693], ["H", "2i", 0.0379, 0.8472, 0.1928], ["H", "2i", 0.0736, 0.2018, 0.1678], ["H", "2i", 0.0907, 0.5454, 0.8017], ["H", "2i", 0.1034, 0.3817, 0.9754], ["H", "2i", 0.1979, 0.4458, 0.6975], ["H", "2i", 0.2205, 0.9796, 0.3216], ["H", "2i", 0.2048, 0.8355, 0.6819], ["H", "2i", 0.246, 0.5665, 0.2119], ["H", "2i", 0.2281, 0.4843, 0.0446], ["H", "2i", 0.3071, 0.2027, 0.1516], ["H", "2i", 0.3864, 0.6988, 0.6887], ["H", "2i", 0.386, 0.6581, 0.5018], ["H", "2i", 0.3951, 0.4926, 0.8477], ["H", "2i", 0.4016, 0.8818, 0.4935], ["H", "2i", 0.5086, 0.382, 0.9495], ["H", "2i", 0.4735, 0.7069, 0.3022], ["O", "2i", 0.042, 0.1045, 0.6355], ["O", "2i", 0.1476, 0.7677, 0.0524], ["O", "2i", 0.3237, 0.4366, 0.3539], ["O", "2i", 0.4392, 0.0384, 0.7516], ["Se", "2i", 0.2128, 0.2656, 0.5045], ["Se", "2i", 0.2964, 0.8731, 0.8942]], "relaxed_in": "r²SCAN+rVV10", "starting_structure": "a measured one from the Crystallography Open Database"}, "ground_state": {"method": "r²SCAN+rVV10", "program": "our DFT code", "energy_above_hull_meV_per_atom": 226, "magnetic_order": "none"}, "notes_on_the_results": {"notes": ["The remaining notes are on the crystal's structure and ground state.", "Its volume ends 7% smaller than in the measured structure from which it began. The calculation leaves out thermal and zero-point expansion."]}, "run_times": {"this_property": ["Our DFT code, r²SCAN+rVV10 single point with Bader charges (76 atoms, 72 k-points): 34 s on 16 vCPUs (AMD EPYC)."]}}